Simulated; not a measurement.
{"series": "CH3N(C)CH2CNCH2* → CH3N(C)CH2CNCH* + H*, on the clean faces of conductors", "what_changes": "the face", "about": "These values are gathered from the members' own records, and the series may have further members that aren't given here. A pair of members is compared in the methods that have both. The methods disagree on it if two put it in opposite orders, each by more than any stated margin, and it's otherwise too close to tell if one is within that margin. Signs are counted likewise. A percentage is null where the mean size is within the margin. Agreement between methods doesn't show that they're right.", "quantities": [{"quantity": "the reaction's energy, in eV", "methods_and_checks": ["Plane-wave PAW DFT. rev-vdW-DF2 made the structures and vibrations, from starts that learned potentials proposed, and r²SCAN+rVV10, optB88-vdW and RPBE are single points on those structures. optB88-vdW is close kin to rev-vdW-DF2, so their agreement shows little, and RPBE has no dispersion, so it binds large fragments too weakly. A star marks what is adsorbed. Each fragment is alone in its cell on a clean face, where a film that grows is crowded and rough. Energies are electronic, with no zero-point energy unless they say so. Against 9 binding energies of H, O and small molecules on Ru, Rh and Ir, derived from measurements, the mean absolute error was 0.33 eV (29% of the mean size) in rev-vdW-DF2, 0.49 (43%) in r²SCAN+rVV10, 0.33 (29%) in optB88-vdW and 0.29 (25%) in RPBE. In rev-vdW-DF2, all of them were too strong. RPBE's error is mostly that of NH₃ and two alkanes, which it binds too weakly or not at all. In rev-vdW-DF2, 7 differences between them of over 0.2 eV (0.61 on average) were 25% off, and 100% had the right sign. So rev-vdW-DF2 missed our pass mark (0.2 eV and 25%, with differences under 50% off and 85% right in sign). Trends between faces are barely tested. No measured case had a halogen, a precursor or a large ligand, or was on Mo or a compound."], "members": [{"member": "Co(0001)", "note": "CH3N(C)CH2CNCH2* changes the cell's moment by -4.2 μB in rev-vdW-DF2, but by -1.8 in r²SCAN+rVV10, so their magnetic states may differ. CH3N(C)CH2CNCH* changes the cell's moment by -3.9 μB in rev-vdW-DF2, but by -1.9 in r²SCAN+rVV10, so their magnetic states may differ.", "rev-vdW-DF2": -0.01, "r²SCAN+rVV10": -0.16, "optB88-vdW": 0.08, "RPBE": 0.01}, {"member": "Ni(111)", "rev-vdW-DF2": -0.07, "r²SCAN+rVV10": -0.15, "optB88-vdW": 0.0, "RPBE": -0.01}], "agreement": {"margin": 0.05, "all methods but RPBE": {"on_each_member's_sign": {"agree": 0, "disagree": 1, "too_close_to_tell": 1}, "on_each_pair's_order": {"agree": 0, "disagree": 0, "too_close_to_tell": 1}}, "all methods": {"on_each_member's_sign": {"agree": 0, "disagree": 1, "too_close_to_tell": 1}, "on_each_pair's_order": {"agree": 0, "disagree": 0, "too_close_to_tell": 1}}, "r²SCAN+rVV10 against rev-vdW-DF2": {"on_each_member's_sign": {"agree": 1, "disagree": 0, "too_close_to_tell": 1}, "on_each_pair's_order": {"agree": 0, "disagree": 0, "too_close_to_tell": 1}, "mean_difference": -0.115, "mean_absolute_difference_as_percent_of_the_mean_size": null, "mean_absolute_difference_in_changes_between_members_as_percent_of_their_mean_size": 116.7}, "optB88-vdW against rev-vdW-DF2": {"on_each_member's_sign": {"agree": 0, "disagree": 0, "too_close_to_tell": 2}, "on_each_pair's_order": {"agree": 1, "disagree": 0}, "mean_difference": 0.08, "mean_absolute_difference_as_percent_of_the_mean_size": null, "mean_absolute_difference_in_changes_between_members_as_percent_of_their_mean_size": 33.3}, "RPBE against rev-vdW-DF2": {"on_each_member's_sign": {"agree": 0, "disagree": 0, "too_close_to_tell": 2}, "on_each_pair's_order": {"agree": 0, "disagree": 0, "too_close_to_tell": 1}, "mean_difference": 0.04, "mean_absolute_difference_as_percent_of_the_mean_size": null, "mean_absolute_difference_in_changes_between_members_as_percent_of_their_mean_size": 66.7}}}, {"quantity": "the barrier, as the rise from the reactants to the highest of them, the top and the products, in eV", "methods_and_checks": ["Plane-wave PAW DFT. rev-vdW-DF2 made the structures and vibrations, from starts that learned potentials proposed, and r²SCAN+rVV10, optB88-vdW and RPBE are single points on those structures. optB88-vdW is close kin to rev-vdW-DF2, so their agreement shows little, and RPBE has no dispersion, so it binds large fragments too weakly. A star marks what is adsorbed. Each fragment is alone in its cell on a clean face, where a film that grows is crowded and rough. Energies are electronic, with no zero-point energy unless they say so. Against 15 barriers of small molecules on Ru, Rh, Ir and NiAl, derived from measurements (three are those of functionals that match molecular beams, one of them RPBE), the mean absolute error was 0.41 eV (46% of the mean size) in rev-vdW-DF2, 0.50 (55%) in r²SCAN+rVV10, 0.35 (39%) in optB88-vdW and 0.16 (18%) in RPBE. On average rev-vdW-DF2 put the 7 from the gas 0.56 eV (77%) too low, the 5 splittings on the surface 0.29 eV (31%) too low and the 3 recombinations 0.28 eV (22%) too high. In rev-vdW-DF2, 29 differences between them of over 0.2 eV (0.87 on average) were 58% off, and 86% had the right sign. So rev-vdW-DF2 missed our pass mark (0.2 eV and 25%, with differences under 50% off and 85% right in sign). RPBE met it. Trends between faces are barely tested. No measured case had a halogen, a precursor or a large ligand, or was on Mo or a silicide."], "members": [{"member": "Co(0001)", "note": "CH3N(C)CH2CNCH2* changes the cell's moment by -4.2 μB in rev-vdW-DF2, but by -1.8 in r²SCAN+rVV10, so their magnetic states may differ. CH3N(C)CH2CNCH* changes the cell's moment by -3.9 μB in rev-vdW-DF2, but by -1.9 in r²SCAN+rVV10, so their magnetic states may differ. The top changes the cell's moment by -4.2 μB in rev-vdW-DF2, but by -2.1 in r²SCAN+rVV10, so their magnetic states may differ.", "rev-vdW-DF2": 0.56, "r²SCAN+rVV10": 0.53, "optB88-vdW": 0.66, "RPBE": 0.65}, {"member": "Ni(111)", "rev-vdW-DF2": 0.54, "r²SCAN+rVV10": 0.44, "optB88-vdW": 0.62, "RPBE": 0.59}], "agreement": {"margin": 0.05, "all methods but RPBE": {"on_each_member's_sign": {"agree": 2, "disagree": 0}, "on_each_pair's_order": {"agree": 0, "disagree": 0, "too_close_to_tell": 1}}, "all methods": {"on_each_member's_sign": {"agree": 2, "disagree": 0}, "on_each_pair's_order": {"agree": 0, "disagree": 0, "too_close_to_tell": 1}}, "r²SCAN+rVV10 against rev-vdW-DF2": {"on_each_member's_sign": {"agree": 2, "disagree": 0}, "on_each_pair's_order": {"agree": 0, "disagree": 0, "too_close_to_tell": 1}, "mean_difference": -0.065, "mean_absolute_difference_as_percent_of_the_mean_size": 11.8, "mean_absolute_difference_in_changes_between_members_as_percent_of_their_mean_size": null}, "optB88-vdW against rev-vdW-DF2": {"on_each_member's_sign": {"agree": 2, "disagree": 0}, "on_each_pair's_order": {"agree": 0, "disagree": 0, "too_close_to_tell": 1}, "mean_difference": 0.09, "mean_absolute_difference_as_percent_of_the_mean_size": 16.4, "mean_absolute_difference_in_changes_between_members_as_percent_of_their_mean_size": null}, "RPBE against rev-vdW-DF2": {"on_each_member's_sign": {"agree": 2, "disagree": 0}, "on_each_pair's_order": {"agree": 0, "disagree": 0, "too_close_to_tell": 1}, "mean_difference": 0.07, "mean_absolute_difference_as_percent_of_the_mean_size": 12.7, "mean_absolute_difference_in_changes_between_members_as_percent_of_their_mean_size": null}}}]}